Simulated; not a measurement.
{"formula": "C9H10N4S2", "space_group": "P-1", "property": "point defect", "of": {"defect": "C vacancy", "site": ["C", "2i", 0.0875, 0.7186, 0.4414]}, "method": {"name": "r²SCAN+rVV10 supercell at one k-point, searched from several starting structures in PBEsol, corrected for its size, and set against HSE06's band edges", "program": "VASP 6.6.1, with our DFT code for the band edges and the permittivity, and pydefect 0.10.1 for the correction"}, "notes": ["The remaining notes are on the crystal's structure and ground state.", "In a crystal of molecules, the gap in r²SCAN+rVV10 was typically 35 to 45% narrower than by G₀W₀ in our tests."], "caution": "Some of these results are doubtful; see the notes after them.", "values": {"host_band_gap_eV": 4.21, "stable_charges": [0, -1], "transition_levels": [{"charges": "0/-1", "above_valence_band_eV": 2.77, "below_conduction_band_eV": 1.43}], "formation_energy_with_fermi_level_at_valence_band_top_eV": {"0": 0.48, "-1": 3.26, "-2": 8.2}, "formation_energy_with_fermi_level_in_mid_gap_eV": 0.48, "growth_for_these_energies": {"chemical_potentials_from_elements_at_0_K_eV": {"C": 0.0}, "in_equilibrium_with": ["the phases into which the crystal would decompose, in its place", "elemental C", "solid C₃H₆N₆"]}, "unpaired_electrons": {"0": 0, "-1": 1}, "capture_of_a_carrier": {"charge_before": -1, "captures": "hole", "zero_phonon_line_eV": 2.77, "relaxation_energy_eV": 0.68, "mean_phonon_energy_meV": 148, "huang_rhys_factor": null, "classical_barrier_to_nonradiative_capture_eV": 1.63, "emission_peak_if_radiative_eV": 2.1, "emission_width_at_300_K_eV": 0.75}}, "structure": {"cell": {"a": 6.81, "b": 9.19, "c": 9.471, "alpha": 68.49, "beta": 72.32, "gamma": 73.67}, "sites": [["C", "2i", 0.0264, 0.176, 0.4811], ["C", "2i", 0.0875, 0.7186, 0.4414], ["C", "2i", 0.1881, 0.3624, 0.0768], ["C", "2i", 0.205, 0.0777, 0.0789], ["C", "2i", 0.2578, 0.2393, 0.0133], ["C", "2i", 0.2644, 0.1551, 0.607], ["C", "2i", 0.2729, 0.6456, 0.9447], ["C", "2i", 0.3871, 0.7151, 0.8038], ["C", "2i", 0.3945, 0.4344, 0.8433], ["H", "2i", 0.0308, 0.856, 0.5962], ["H", "2i", 0.0883, 0.3717, 0.1871], ["H", "2i", 0.0948, 0.063, 0.1918], ["H", "2i", 0.1328, 0.0578, 0.0004], ["H", "2i", 0.1859, 0.6993, 0.035], ["H", "2i", 0.2437, 0.6504, 0.4458], ["H", "2i", 0.3441, -0.0162, 0.0932], ["H", "2i", 0.4147, 0.8356, 0.7585], ["H", "2i", 0.4626, 0.1632, 0.7251], ["H", "2i", 0.4306, 0.958, 0.4016], ["N", "2i", 0.2241, 0.1044, 0.5072], ["N", "2i", 0.2768, 0.4875, 0.9667], ["N", "2i", 0.3879, 0.2851, 0.8668], ["N", "2i", 0.4437, 0.1064, 0.6566], ["S", "2i", 0.0573, 0.2968, 0.6726], ["S", "2i", 0.5057, 0.5845, 0.6939]], "relaxed_in": "r²SCAN+rVV10", "starting_structure": "a measured one from the Crystallography Open Database"}, "ground_state": {"method": "r²SCAN+rVV10", "program": "our DFT code", "energy_above_hull_meV_per_atom": 216, "magnetic_order": "none"}, "notes_on_the_results": {"notes": ["Charges from +2 to −2 were calculated, in a supercell of 100 atoms whose images lie 9.8 Å apart. There, at one mean-value k-point, away from Γ, VASP relaxed ten defect structures with PBEsol, and then, with r²SCAN+rVV10, the best at each charge that the defect held. A relaxation stops, often at its first step in the second functional, once it is predicted to gain under 4 meV more in the first or 8 meV in the second, and that gain is counted. One that runs out of steps may have up to 50 meV left. The size correction (after Kumagai and Oba) uses a static permittivity of 3.4 to 3.9 by axis. Of three sites it is on the one that is lowest at a charge of 0, by 0.42 and 1.39 eV in PBEsol. Its other charges were started only there, and on another site its levels may differ. Of the nine sites that C has, only three were calculated.", "Aligned by the mean electrostatic potential, HSE06's valence-band top lies 0.42 eV below r²SCAN+rVV10's, and its conduction-band bottom 0.42 eV above r²SCAN+rVV10's, whose gap is 3.37 eV with the supercell's settings. Unless it is said below, a deep level stays put while those edges move, so its depth changes by that edge's shift.", "At a charge of 0, one H atom nearby moves 1.2 Å, into the empty site, and then has 1 C at 1.10 Å. At a charge of −1, with one unpaired electron and 58% of the atoms' spin on one C, one H atom nearby moves 1.4 Å, into the empty site, and then has 1 C at 1.09 Å.", "By these energies the crystal can't form from H₂ and N₂ at 1000 K and 1 bar (−0.71 eV for H and −1.03 eV for N), so, of the growths that its competing phases allow, the one that needs the least of those gases is taken, whether or not it is the best. These energies put the crystal 216 meV per atom above its competing phases of other formulas, so it is taken as level with them, which narrows the chemical potentials' range or fixes them.", "At a charge of −1 the defect can capture a hole from the valence-band top, which frees 2.77 eV. The atoms then move, by 4.7 amu^½ Å in mass-weighted distance, and give 0.68 eV to phonons, so the emission peaks at 2.10 eV. Of that relaxation, 0.11 eV is the correction for the cell's size, mostly for the ions' polarisation beyond it. The motion and its forces are only those within the cell. By the forces that set off that motion, the phonons' mean energy is 148 meV, and so the Huang–Rhys factor is 4.6. That makes the band 0.74 eV wide at half its height in the cold, and 0.75 eV at 300 K. The two states' parabolas cross 1.6 eV up, which is the classical barrier to capture without light. Any error in HSE06's gap passes into these energies. Stiff modes rule the phonons' mean energy, and far softer ones the atoms' motion, so that Huang–Rhys factor can't be trusted. The hole is taken from its band's edge, though by this method it first traps itself in this crystal, by perhaps 0.22 eV, which would lower the zero-phonon line by as much. In our tests in GaN, this method's emission peaks were 0.15 to 0.9 eV too low.", "With the Fermi level less than 0.95 eV below the conduction-band bottom its energy is below zero, so it would form until it had pushed the Fermi level back. No growth is in equilibrium with so unstable a crystal. Its own atoms' chemical potentials are on average 0.22 eV higher than those that are used, and one element's may be many times that, which would shift the formation energies, but not the levels.", "The size correction reaches 2.1 eV, so the energy at a charge of −2 is less sure. Only the nearest neighbours are listed, so longer bonds may be left out. HSE06 often makes so wide a gap too narrow, by a few tenths of an eV or, in the widest, by over 2 eV, so levels may lie further from one edge or both than is given, and one just inside the true gap may be missed. The edges' error also passes into the formation energies of charged states, and of those with a shallow or localised carrier."], "on_the_method": {"known_error": "This sort of defect wasn't checked systematically, but donors' levels deeper than 0.1 eV were 0.4 eV from measured ones on average, and anion vacancies' 0.6 eV; formation energies were 0.5 eV off for Schottky and Frenkel pairs, nearly all in halides, and a like calculation of neutral oxygen vacancies was 0.8 eV off."}}, "run_times": {"this_property": ["Our DFT code, r²SCAN single point, 2 runs (50 atoms): 9 s (24 k-points) and 13 s (80 k-points) on 16 vCPUs (AMD EPYC).", "Our DFT code, r²SCAN single point with band energies, 4 runs (50 atoms): from 9 s (45 k-points, bands at 4 k-points) to 25 s (24 k-points, bands at 93 k-points) on 16 vCPUs (AMD EPYC), summing to 61 s.", "Our DFT code, HSE06 single point with band energies (50 atoms, 12 k-points, bands at 3 k-points): 2.4 min on 16 vCPUs (AMD EPYC).", "Our DFT code, r²SCAN DFPT Γ-point phonons, permittivity and Born charges with their ground state (50 atoms, 24 k-points, further k-points of its own for the field's response): 99 s on 16 vCPUs (AMD EPYC).", "pydefect, finite-size charge corrections, 11 runs: 2 to 4 s each on 4 vCPUs, summing to 25 s.", "Its runs, timed or not, include those on the perfect crystal, and any on an element, but not those behind its hull of competing phases."]}}